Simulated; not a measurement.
{"molecule": "TeMe(OSiMe3)", "what": "The cross section and rate for the ionisation of methyl(trimethylsiloxo)tellurium by electrons, with its polarisability, in the gas", "formula": "C4H12OSiTe", "ligands": {"Me": "methyl", "OSiMe3": "trimethylsiloxo"}, "about": "Each species is calculated as one molecule in vacuum, in its lowest form found. Molecules are chosen to fill series, and some have never been made.", "series": ["The ions of MMe(OSiMe3), in the gas", "The ions of Te(OSiMe3)X, in the gas", "The ions of TeMeX, in the gas"], "method": {"structure": "The lowest form found of the neutral, a singlet, from starts that the learned potential OrbMol-v2 proposed. It was relaxed in ωB97X-D3(BJ), in PySCF.", "cross_section": "The binary-encounter-Bethe (BEB) model of Kim and Rudd (Phys. Rev. A 50, 3954), a formula with no fitted constant, on the binding and kinetic energies of Hartree–Fock orbitals from PySCF 2.15.1. Those are in def2-TZVP. The level with the largest share (93%) of the orbital that ωB97X-D3(BJ)'s ion lacks is moved to ωB97M-V's vertical ionisation energy, as is any that lies above that, and the others keep Hartree–Fock's energies, which are often too deep. The rates depend strongly on those levels, so they're rougher than the peak. It's the total over all the ions that a collision gives, but leaves out excitation followed by autoionisation. Orbitals of like energies are listed together. Atoms beyond Ne have that basis uncontracted, and SBKJC core potentials, after Huo and Kim (Chem. Phys. Lett. 319, 576). Ionisation from those cores is left out.", "on_G₀W₀'s_levels": "The same sum, on ωB97X-D3(BJ)'s orbitals in that basis, with their binding energies from PySCF's G₀W₀ (density-fitted, by analytic continuation), and with no level moved. Each estimates a band of the photoelectron spectrum, without spin–orbit coupling, though beyond about 20 eV a real band often breaks up into satellites. Levels that DFT puts deeper than 40 eV only keep DFT's energies, and are marked so. A level's make-up is Löwdin's, in the free atoms' orbitals.", "dipole_and_polarisability": "ωB97M-V without its VV10 term, in PySCF, with all electrons in x2c-TZVPPall and diffuse functions. The polarisability is the electronic part alone, from the dipole in small static fields."}, "checks_against_measurements": ["On 13 measured peak cross sections of main-group molecules (etchants, CO2 and halides of Si, Ga, Ge and Sn), BEB on Hartree–Fock's levels is off by a mean of 1.54 Å² (20.6%), and it misses the limits that were set beforehand (20% in values, 50% in their differences, and 85% of those with the right sign). Its mean signed error is -9.8%, and its largest is 3.71 Å². Its differences between related molecules are 38% off, and 10 of the 11 that are clearly not zero have the right sign. On those 13, BEB on G₀W₀'s levels is off by 22.7%, and misses the limits too. On 7 more (alcohols, oxides of nitrogen and C2H2), which are too few to judge, the two are off by 12.5% and 20.6%, or 16.1% and 19.5% with a rough value for SiMe4.", "The rates, and the cross sections away from the peak, aren't checked.", "On 240 measured photoelectron bands up to 20 eV, of 50 small closed-shell molecules with no metal (matched in order), G₀W₀ is off by a mean of 0.24 eV (1.6%) and at most 1.0 eV, which passes the limit of 3% that was set beforehand. On 58 measured first bands of closed shells, many with heavy atoms, G₀W₀ is off by a mean of 0.15 eV (1.3%) and at most 0.5 eV, which passes the limit of 3% that was set beforehand. Radicals' aren't checked.", "On 16 measured polarisabilities (of hydrides, halides, three metallocenes and OsO4), ωB97M-V is off by a mean of 0.31 Å³ (3.6%), which passes the limit of 6% that was set beforehand, as do its trends. It had no case like this one, so this counts as unchecked."], "vertical_ionisation_energy_eV": {"ωB97M-V": 7.85, "PBE0-D3(BJ)": 7.73, "r²SCAN-D4": 7.65, "B2GP-PLYP-D3(BJ)": 7.77, "CCSD(T)": 7.87}, "Hartree–Fock_orbitals_[binding_eV,kinetic_eV,electrons]": [[8.0, 16.4, 2, "moved to the ionisation energy"], [10.9, 32.1, 2], [11.4, 32.7, 2], [11.6, 26.8, 2], [13.9, 39.6, 4], [14.1, 35.2, 2], [14.3, 26.8, 2], [14.8, 28.4, 4], [15.4, 25.7, 4], [15.4, 28.6, 2], [15.9, 25.7, 4], [17.5, 33.0, 2], [21.1, 24.0, 2], [25.0, 33.0, 4], [26.3, 29.8, 4], [35.3, 69.1, 2], [305.0, 435.9, 8], [558.9, 794.5, 2]], "BEB_cross_section_Å²": {"8 eV": 0.0509, "10 eV": 0.753, "12 eV": 1.59, "15 eV": 3.44, "20 eV": 8.17, "30 eV": 14.8, "50 eV": 19.9, "70 eV": 20.8, "100 eV": 20.0, "200 eV": 15.5, "500 eV": 8.96, "1000 eV": 5.39}, "its_peak": {"eV": 70, "Å²": 20.8}, "BEB_rate_coefficient_for_Maxwellian_electrons_m³_per_s": {"kT = 2 eV": {"value": 9.2e-16, "with_the_methods'_highest_and_lowest_ionisation_energies": [9.1e-16, 1e-15]}, "kT = 3 eV": {"value": 5.7e-15, "with_the_methods'_highest_and_lowest_ionisation_energies": [5.7e-15, 6.1e-15]}, "kT = 5 eV": {"value": 3.2e-14, "with_the_methods'_highest_and_lowest_ionisation_energies": [3.2e-14, 3.3e-14]}, "kT = 10 eV": {"value": 1.5e-13, "with_the_methods'_highest_and_lowest_ionisation_energies": [1.5e-13, 1.5e-13]}}, "on_G₀W₀'s_levels": {"G₀W₀_levels_[binding_eV,kinetic_eV,electrons,make-up]": [[7.8, 18.5, 2, "88% Te 5p"], [10.1, 40.9, 2, "40% C 2p, 34% O 2p"], [10.6, 34.1, 2, "60% C 2p"], [11.0, 26.3, 2, "53% C 2p, 20% Te 5p"], [12.5, 41.5, 4, "46% O 2p, 24% C 2p"], [13.0, 35.2, 2, "41% C 2p, 25% O 2p"], [13.5, 27.3, 2, "58% C 2p, 39% H 1s"], [13.9, 28.1, 4, "55% C 2p, 32% H 1s"], [14.4, 25.8, 6, "55% C 2p, 31% H 1s"], [14.8, 25.3, 4, "55% C 2p, 30% H 1s"], [15.9, 31.1, 2, "33% C 2p, 26% O 2p"], [19.0, 24.9, 2, "48% Te 5s"], [22.0, 33.8, 4, "51% C 2s, 37% H 1s"], [23.0, 30.0, 4, "47% C 2s, 32% H 1s"], [29.5, 68.1, 2, "73% O 2s"], [279.1, 435.5, 8, "99% C 1s", "DFT's"], [522.5, 793.9, 2, "100% O 1s", "DFT's"]], "BEB_cross_section_Å²": {"8 eV": 0.0695, "10 eV": 0.744, "12 eV": 1.83, "15 eV": 4.35, "20 eV": 9.86, "30 eV": 17.2, "50 eV": 22.6, "70 eV": 23.4, "100 eV": 22.3, "200 eV": 17.2, "500 eV": 9.84, "1000 eV": 5.91}, "its_peak": {"eV": 68, "Å²": 23.4}, "BEB_rate_coefficient_for_Maxwellian_electrons_m³_per_s": {"kT = 2 eV": 1.1e-15, "kT = 3 eV": 6.7e-15, "kT = 5 eV": 3.8e-14, "kT = 10 eV": 1.8e-13}, "agreement": "Its first level, at 7.78 eV, is 1% below ωB97M-V's vertical ionisation energy without its spin–orbit shift. Its peak is 12% above that on Hartree–Fock's levels, and its rate at kT = 3 eV is 18% above theirs."}, "in_ωB97M-V": {"dipole_moment_D": 1.4, "mean_polarisability_Å³": 17.6}, "atoms_in_ωB97X-D3(BJ)_Å": "Te 0.000 0.000 0.000; C -0.539 -1.090 1.725; H 0.048 -0.725 2.578; H -0.375 -2.164 1.572; H -1.608 -0.902 1.911; C 4.403 -1.640 -0.173; Si 2.610 -1.640 -0.681; C 2.444 -1.360 -2.521; C 1.797 -3.260 -0.219; O 1.906 -0.384 0.152; H 4.504 -1.792 0.913; H 4.882 -0.681 -0.427; H 4.956 -2.444 -0.685; H 2.945 -2.165 -3.084; H 2.903 -0.403 -2.817; H 1.386 -1.343 -2.828; H 1.874 -3.450 0.863; H 2.285 -4.097 -0.745; H 0.731 -3.265 -0.499", "run_times": ["ωB97X-D3(BJ) relaxations of a neutral species, with its vibrations, and its single points in four functionals and with spin–orbit coupling, and its ions at that structure, its Hartree–Fock orbitals and its dipole in small fields, in PySCF (19 atoms): 1,087 s on 8 vCPUs (AMD EPYC).", "ωB97X-D3(BJ) single points of a neutral and its cation, with the neutral's Hartree–Fock orbitals and G0W0 levels, in PySCF (19 atoms): 157 s on 8 vCPUs (AMD EPYC)."]}